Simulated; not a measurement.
{"formula": "Ta3MnB7", "space_group": "Cmcm", "property": "optical response and colour of a metal", "method": {"name": "r²SCAN", "program": "dft", "known_error": "In our tests on 21 metals, its reflectance near 633 nm missed the measured one by 4 percentage points in the median, but by 19 to 28 in copper, TiN and AuAl₂, and in an earlier test by 38 in VN."}, "notes": ["The spectrum is that of independent particles, without local fields or spin–orbit coupling. The free electrons' damping isn't calculated, but taken as 0.1 eV. The transitions between bands are smeared by 0.1 eV, and their lifetimes, which would smooth peaks and dips, are left out.", "A reflectance is a flat surface's at normal incidence, and the colour is that of its mirror reflection in daylight. They and ε are means over polarisations. The film is free-standing and has that mean ε, and the sunlight is AM1.5G. The sphere is far smaller than the wavelength, and a value for a range is a mean over photon energy.", "The lowest plasmon is taken as the first energy at which ε₁ rises through zero with an ε₂ under 2, or under 5 if that zero is sharp. The strongest peak of energy loss can lie far higher. Over 8 eV ε₁ often grazes zero, so the plasmon can be many eV wide, and another zero could have counted. Its energy hasn't been tested against measurement."], "structure": {"cell": {"a": 3.175, "b": 14.198, "c": 8.766}, "sites": [["Ta", "4c", 0, 0.2494, 0.25], ["Ta", "8f", 0, 0.1066, 0.5535], ["Mn", "4c", 0, 0.0483, 0.25], ["B", "4c", 0, 0.4324, 0.25], ["B", "8f", 0, 0.2728, 0.5336], ["B", "8f", 0, 0.3681, 0.6518], ["B", "8f", 0, 0.4854, 0.5947]], "relaxed_in": "r²SCAN", "starting_structure": "a calculated one from the Alexandria database"}, "values": {"unscreened_plasma_energy_of_free_electrons_eV": 3.75, "least_unscreened_plasma_energy_over_polarisations_eV": 3.5, "polarisation_of_plasmon_and_onset": "along b", "lowest_plasmon_eV": 23.19, "interband_onset_eV": null, "reflectance_percent": {"450 nm": 54, "550 nm": 58, "633 nm": 62, "650 nm": 63}, "permittivity_at_633_nm": {"ε1": -5.9, "ε2": 25}, "interband_ε2": {"0.5 eV": 87, "0.75 eV": 75, "1 eV": 64, "1.25 eV": 47, "1.5 eV": 36, "2 eV": 24, "3 eV": 14, "5 eV": 9.3}, "plasmonic_quality_−ε1/ε2_at_633_nm": 0.24, "colour_CIELAB": {"L*": 81, "a*": 0, "b*": 4, "C*": 4}, "sunlight_absorbed_by_an_opaque_piece_percent": 36, "daylight_through_a_10_nm_film_percent": 20, "width_of_hyperbolic_range_eV": 0.0, "absorption_of_a_small_sphere_in_water_um2_per_um3": {"400 to 700 nm": 14, "700 to 1350 nm": 3.5}, "mean_interband_ε2_from_800_to_2500_nm": 61}, "ground_state": {"method": "r²SCAN", "program": "dft", "energy_above_hull_meV_per_atom": 56, "magnetic_order": "none"}, "notes_on_the_results": {"notes": ["The DFT code found the electrons' ground state again for the spectrum, with its own PAW datasets, at the structure that an earlier build had relaxed. The spectrum's ε₁ includes, at each photon energy, the part from the empty bands above those that are summed, and from the atoms' cores where their datasets allow that.", "The free electrons' plasma energy is 3.75 eV (3.5 along a, 4.0 along b and 3.8 along c). The plasmon is given for light polarised along b, where the crystal conducts best. That polarisation's ε₁ first rises through zero at 4.21 eV, but with an ε₂ of 9.9 that is too damped to count as a plasmon. The lowest zero that is sharp, or has little loss, is the plasmon at 23.19 eV.", "For light polarised along b, the ε₂ of the transitions between bands is already over 1 at 0.3 eV, the lowest energy that is looked at, so no onset is given. A clear window, in which it stays under 1 just above the plasmon, is looked for only where the plasmon lies under 5 eV.", "The absorption of a small sphere of it in water has no strong, clear peak between 0.5 and 5 eV, but rises to 43 μm² per μm³ by 5 eV. The sphere's plasmon needs ε₁ near −3.5 and a small ε₂.", "From 3.01 eV to 4.63 eV, ε₁ is negative for one polarisation and positive for another, and that is the widest of several such stretches. But to count as hyperbolic it has to be larger in size than ε₂ in both, and no such range is 0.05 eV wide. Within that stretch it comes nearest at 3.25 eV, where ε is 1.8 + 13i along a, −1.9 + 13i along b and −1.2 + 11i along c."]}, "run_times": {"this_property": ["r²SCAN single point with independent-particle optics (22 atoms, 375 k-points, 111 empty bands, k·p interpolation between the k-points): 44 s on 16 vCPUs (Intel Xeon)."]}}